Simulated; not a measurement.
{"formula": "Ag2Mo2O7", "space_group": "P-1", "property": "relaxed structure and ground state", "method": {"name": "revPBE", "program": "dft", "in_general": "The crystal is relaxed with density functional theory in a plane-wave PAW code, using revPBE, a GGA functional, with spin. DFT starts from a learned potential's guess (PET-MAD or PET-OMat) where that lies near the starting structure, and from the starting structure too where the guess goes far. A few collinear magnetic orders are tried wherever a moment survives, and the relaxation keeps the starting symmetry unless such an order lowers it. All this is at 0 K, for perfectly ordered crystals, without zero-point energy, spin–orbit coupling, a Hubbard U or long-range dispersion forces."}, "caution": "Some of these results are doubtful; see the notes after them.", "values": {"volume_Å3_per_atom": 28.59, "density_g_per_cm3": 2.74, "formation_energy_eV_per_atom": -1.424, "band_gap_eV": 2.61, "least_direct_gap_eV": 2.61, "magnetic_order": "none"}, "structure": {"cell": {"a": 7.126, "b": 11.329, "c": 9.25, "alpha": 104.36, "beta": 94.36, "gamma": 117.01}, "sites": [["Ag", "2i", 0.0886, -0.0915, 0.1942], ["Ag", "2i", 0.3315, 0.5177, 0.3621], ["Mo", "2i", 0.5227, 0.82, 0.1635], ["Mo", "2i", 0.2305, 0.5311, 0.7864], ["O", "2i", 0.1307, 0.3775, 0.8318], ["O", "2i", 0.0155, 0.5493, 0.7114], ["O", "2i", 0.1968, 0.0732, 0.8167], ["O", "2i", 0.3888, 0.5269, 0.6474], ["O", "2i", 0.48, 0.7366, 0.3011], ["O", "2i", 0.3977, 0.925, 0.188], ["O", "2i", 0.5957, 0.3154, 0.033]], "relaxed_in": "revPBE", "starting_structure": "a measured one from the Crystallography Open Database", "before_relaxation": {"space_group": "P-1", "cell": {"a": 6.095, "b": 7.501, "c": 7.681, "alpha": 110.4, "beta": 93.3, "gamma": 113.5}, "sites": [["Ag", "2i", 0.2155, 0.2216, 0.2331], ["Ag", "2i", 0.2273, 0.7375, 0.5378], ["Mo", "2i", 0.2421, 0.7284, 0.0444], ["Mo", "2i", 0.3292, 0.3298, 0.7517], ["O", "2i", 0.0767, 0.3845, 0.8954], ["O", "2i", 0.1474, 0.7607, 0.8422], ["O", "2i", 0.1593, 0.0566, 0.6684], ["O", "2i", 0.2477, 0.4015, 0.5714], ["O", "2i", 0.3591, 0.6328, 0.2653], ["O", "2i", 0.3736, 0.9849, 0.2223], ["O", "2i", 0.4912, 0.3297, 0.03]]}}, "measured": ["The calculation began from the structure of COD 4027813 (Journal of the Chemical Society. Dalton Transactions, Inorganic Chemistry, page 1316, 1976)."], "notes_on_the_results": {"notes": ["Relaxed Ag₂Mo₂O₇: space group P-1, 22 atoms in the primitive cell, 28.59 Å³ per atom, 2.74 g/cm³", "Neighbours: Ag1 has 3 O (2 at 2.13 and 1 at 2.82 Å, the nearest two 168° apart) [AgO₃, flat, with angles of 94, 96 and 168°]. Ag2 has 4 O at 2.22 to 2.61 Å [AgO₄, with angles of 85 to 150°]. Mo1 and Mo2 have 4 O at 1.73 to 1.91 Å [MoO₄ tetrahedron, uneven bonds]. O1 has 1 Mo at 1.73 Å and 1 Ag at 2.82 Å (Mo–O–Ag 162°). O2, O3 and O6 have 1 Mo at 1.75 to 1.77 Å and 1 Ag at 2.13 to 2.22 Å (Mo–O–Ag 139 to 154°). O4 has 1 Mo at 1.78 Å and 2 Ag at 2.27 and 2.61 Å. O5 has 1 Mo at 1.73 Å and 1 Ag at 2.45 Å (Mo–O–Ag 149°). O7 has 2 Mo at 1.89 and 1.91 Å (168° apart). The shortest Ag–Ag distance is 3.59 Å, Ag–Mo 3.65 Å and Mo–Mo 3.78 Å.", "The strongest bonds, judged by their lengths, form layers, and the shortest contact between those is O–O at 4.31 Å.", "DFT ends in this structure from the starting structure. From a learned potential's guess it ends in another form, which isn't clearly lower.", "Formation energy: −1.424 eV per atom, from fcc Ag (space group Fm-3m), bcc Mo (space group Im-3m) and O₂ molecules.", "Magnetism: no moments survive from a start with parallel spins.", "Band gap (revPBE): 2.61 eV, direct, at the zone-boundary point k = (0, 0.5, −0.5). The valence bands are as high at the zone-boundary point k = (0, 0, 0.5), to within 0.01 eV. Here k is in the reciprocal axes of the conventional cell."]}, "run_times": {"this_calculation": ["The learned potential PET-MAD, first guess at the structure, which DFT may not use (22 atoms): 15 s on 4 vCPUs (AMD EPYC).", "revPBE single point, 2 runs (22 atoms, 36 k-points, spin-polarised): 22 to 25 s each on 4 vCPUs (AMD EPYC).", "revPBE single point (22 atoms, 120 k-points): 10 s on 16 vCPUs (AMD EPYC).", "revPBE relaxation, 7 runs (22 atoms): from 5 s (18 k-points, 2 steps) to 4.3 min (24 k-points, 29 steps) on 16 vCPUs, summing to 6.3 min.", "revPBE single point with band energies (22 atoms, 18 k-points, bands at 77 k-points): 11 s on 16 vCPUs (AMD EPYC).", "revPBE single point with band energies (22 atoms, 18 k-points, bands at 14 k-points): 13 s on 4 vCPUs (AMD EPYC).", "Together these used 1.9 vCPU-hours."]}}